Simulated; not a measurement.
{"formula": "LiYSiO4", "space_group": "Pnma", "property": "electronic permittivity and Born charges", "method": {"name": "HSE06 perturbation theory, with the ions held, on the structure from r²SCAN", "program": "dft", "known_error": "In our tests of HSE06 on 19 crystals without moments, the electronic permittivity was typically 2% from the measured one, and at worst 35% too low."}, "notes": ["The indices and the reflectance, at normal incidence, hold well below the gap and above the vibrations, and the polarisability is by Clausius and Mossotti's relation. A single permittivity is a mean over directions, and the single index and the reflectance follow from the mean electronic permittivity. The principal indices are listed lowest first, and the birefringence is their spread.", "Tensors have x along a and y in the plane of a and b, and a Born tensor is that of the atom at its site's listed position, with a row for each direction of the field. An element's sites are numbered in the structure's order.", "The remaining notes are on the crystal's structure and ground state.", "The gap in r²SCAN is typically 20 to 30% too narrow, by our tests."], "caution": "Some of these results are doubtful; see the notes after them.", "values": {"electronic_permittivity": 2.91, "refractive_index": 1.7, "principal_refractive_indices": [1.686, 1.706, 1.722], "birefringence": 0.036, "reflectance_below_the_gap": 0.068, "electronic_polarisability_Å3_per_formula_unit": 7.76, "electronic_permittivity_tensor": [[2.97, 0, 0], [0, 2.91, 0], [0, 0, 2.84]], "born_charges_e": [{"site": "Li", "mean": 1.13, "tensor": [[1.05, -0.16, 0], [-0.13, 1.08, -0.09], [0.01, -0.11, 1.25]]}, {"site": "Y", "mean": 3.72, "tensor": [[3.93, 0, -0.14], [0, 3.84, 0], [-0.02, 0, 3.38]]}, {"site": "Si", "mean": 3.0, "tensor": [[3.14, 0, -0.13], [0, 2.92, 0], [0.14, 0, 2.95]]}, {"site": "O1", "mean": -1.93, "tensor": [[-2.74, 0, 0.12], [0, -1.42, 0], [0.17, 0, -1.62]]}, {"site": "O2", "mean": -1.88, "tensor": [[-1.87, 0, 0.38], [0, -1.38, 0], [0.42, 0, -2.41]]}, {"site": "O3", "mean": -2.02, "tensor": [[-1.76, 0.31, 0.27], [0.33, -2.52, 0.27], [0.3, 0.22, -1.78]]}]}, "structure": {"cell": {"a": 10.787, "b": 6.33, "c": 4.902}, "sites": [["Li", "4a", 0, 0, 0], ["Y", "4c", 0.2218, 0.25, 0.4659], ["Si", "4c", 0.4148, 0.25, 0.9059], ["O", "4c", 0.0528, 0.25, 0.7243], ["O", "4c", 0.4062, 0.25, 0.2332], ["O", "8d", 0.1594, 0.5484, 0.2649]], "relaxed_in": "r²SCAN", "starting_structure": "a calculated one from the Materials Cloud three-dimensional crystals database, as copied in the data set Massive Atomic Diversity"}, "ground_state": {"method": "r²SCAN", "program": "dft", "energy_above_hull_meV_per_atom": 16, "magnetic_order": "none"}, "notes_on_the_results": {"notes": ["The structure's stability wasn't tested in HSE06. In r²SCAN a vibration at Γ is imaginary, at 45i cm⁻¹.", "The remaining notes are on the crystal's structure and ground state.", "The crystal lies 16 meV per atom above another structure of this formula, one from the Materials Project in space group P2_1/c."]}, "run_times": {"this_property": ["HSE06 single point (28 atoms, 8 k-points): 18 s on 16 vCPUs (Intel Xeon).", "HSE06 DFPT permittivity and Born charges with their ground state (28 atoms, 8 k-points, further k-points of its own for the field's response): 86 s on 16 vCPUs (Intel Xeon).", "Together these used 28 vCPU-minutes."]}}